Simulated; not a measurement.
{"formula": "Ba3SrCl4F4", "space_group": "P4mm", "property": "relaxed structure and formation energy", "method": {"name": "r²SCAN", "program": "dft", "known_error": "On oxides and halides in our tests, it missed measured formation enthalpies by 0.07 eV per atom and volumes by 1% on average. Its competing phases and elements may have used any of our builds. Put on one zero, their energies agreed within 0.13 meV per atom in nine of ten, but about one magnetic run in fifty ended in another state."}, "notes": ["A learned potential took the relaxation's first steps, and DFT finished it. No distortion of lower symmetry was looked for, except any that an order of spins or orbitals brings, so the crystal may be unstable against one.", "The hull is built from a list of measured and predicted phases of these elements, in the same method. Most of those were relaxed by a learned potential and then loosely by DFT, which in a few left the potential's cell as it was.", "A label such as Ba1 counts that element's sites, in the structure's order.", "The formation energy is relative to bcc Ba, fcc Sr (ferromagnetic in r²SCAN, unlike the real metal; the moments lower that metal by about 8 meV per Sr atom), Cl₂ molecules and F₂ molecules.", "Our list of phases has no other structure of this formula, so none was compared.", "The relaxed crystal is itself among the listed phases, one from the Materials Project.", "The gap of a halide in r²SCAN is typically 25 to 35% too narrow, by our tests."], "values": {"formation_energy_eV_per_atom": -3.621, "energy_above_hull_meV_per_atom": 9, "cohesive_energy_eV_per_atom": 5.0, "band_gap_eV": 5.92, "gap_is_direct": true, "least_direct_gap_eV": 5.92, "density_g_per_cm3": 4.41, "volume_Å3_per_atom": 22.53, "magnetic_order": "none", "dimensions_of_bonding": 3, "is_polar": true, "nearest_neighbours_Å": {"Sr–F": 2.53, "Ba–F": 2.64, "Sr–Cl": 3.08, "Ba–Cl": 3.17}, "neighbours": {"Ba1, Ba2 and Ba3": "4 F at 2.64 to 2.65 Å and 5 Cl at 3.17 to 3.27 Å [more Cl from 3.82 Å]", "Sr": "4 F at 2.53 Å and 5 Cl (1 at 3.08 and 4 at 3.23 Å)", "Cl1": "1 Ba at 3.17 Å and 4 Sr at 3.23 Å", "Cl2 and Cl4": "5 Ba at 3.25 to 3.27 Å", "Cl3": "1 Sr at 3.08 Å and 4 Ba at 3.26 Å", "F1": "2 Sr at 2.53 Å and 2 Ba at 2.64 Å", "F2": "4 Ba (2 at 2.64 and 2 at 2.65 Å)"}, "lowest_mixture_of_other_formulas": [{"formula": "BaClF", "space_group": "P4/nmm", "share_of_atoms": 0.75, "formation_energy_eV_per_atom": -3.637, "structure_is_from": "the Materials Project"}, {"formula": "SrClF", "space_group": "P4/nmm", "share_of_atoms": 0.25, "formation_energy_eV_per_atom": -3.609, "structure_is_from": "the Materials Project"}], "energy_above_that_mixture_meV_per_atom": 9}, "structure": {"cell": {"a": 4.339, "c": 14.357}, "sites": [["Ba", "1a", 0, 0, 0], ["Ba", "1a", 0, 0, 0.4868], ["Ba", "1b", 0.5, 0.5, 0.6974], ["Sr", "1b", 0.5, 0.5, 0.1953], ["Cl", "1a", 0, 0, 0.2661], ["Cl", "1a", 0, 0, 0.7737], ["Cl", "1b", 0.5, 0.5, 0.4096], ["Cl", "1b", 0.5, 0.5, 0.925], ["F", "2c", 0.5, 0, 0.1044], ["F", "2c", 0.5, 0, 0.5924]], "relaxed_in": "r²SCAN", "before_relaxation": {"source": "a calculated one from the Materials Project", "space_group": "P4mm", "cell": {"a": 4.388, "c": 14.573}, "sites": [["Ba", "1a", 0, 0, 0], ["Ba", "1a", 0, 0, 0.4901], ["Ba", "1b", 0.5, 0.5, 0.7016], ["Sr", "1b", 0.5, 0.5, 0.1973], ["Cl", "1a", 0, 0, 0.2694], ["Cl", "1a", 0, 0, 0.7778], ["Cl", "1b", 0.5, 0.5, 0.4119], ["Cl", "1b", 0.5, 0.5, 0.9257], ["F", "2c", 0.5, 0, 0.1051], ["F", "2c", 0.5, 0, 0.5963]]}}, "notes_on_the_results": {"notes": ["Through their 5 Cl and 4 F, Ba1 and Ba2 each share faces with 4 Ba, edges with 4 Ba and 4 Sr, and corners with 4 Ba. Through its 5 Cl and 4 F, Ba3 shares faces with 4 Ba, edges with 8 Ba, and corners with 4 Ba. Through its 5 Cl and 4 F, Sr shares faces with 4 Sr, edges with 8 Ba, and corners with 4 Sr.", "No moments survive from a start with parallel spins.", "The band gap is direct, at Γ."]}, "run_times": {"relaxation_and_ground_state": ["r²SCAN single point, 2 runs (12 atoms): 21 s (32 k-points, spin-polarised) and 31 s (144 k-points) on 4 vCPUs (Intel Xeon).", "r²SCAN relaxation (12 atoms, 32 k-points, 5 steps): 21 s on 4 vCPUs (Intel Xeon).", "r²SCAN single point with band energies, 2 runs (12 atoms, 32 k-points): 13 s (bands at 3 k-points) and 21 s (bands at 42 k-points) on 4 vCPUs (Intel Xeon).", "Together these used 7.1 vCPU-minutes."]}}